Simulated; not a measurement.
{"formula": "DyNiAl", "space_group": "P-62m", "property": "plasma frequency and Fermi velocity", "method": {"name": "r²SCAN", "program": "Our DFT code and BoltzTraP2 26.3.1", "known_error": "In our tests on 28 metals, its plasma frequencies missed the measured ones by 13% in the median and were mostly too high, most of all in the magnets Fe and FeSn, at 1.7 and 2.6 times the measured."}, "notes": ["BoltzTraP2 interpolated the bands from 312 irreducible k-points. The sums over the Fermi surface are at 300 K, without spin–orbit coupling. The plasma frequency is Drude's, unscreened. All electrons are taken to have one mean free path λ, which isn't calculated. Correlations that make electrons heavier are left out.", "The remaining notes are on the crystal's structure and ground state.", "A real form can lie above another if it is made at high pressure or temperature. DFT can also misrank two forms, as r²SCAN puts rutile above anatase, and hcp Co above bcc.", "Dy is calculated as trivalent, with its 4f electrons held in the core, so their moment and levels are left out. Its PAW file is pslibrary's, regenerated with an added f projector that was set by agreement with VASP."], "caution": "The crystal's structure or ground state is in some doubt; see the notes after the results.", "structure": {"cell": {"a": 6.895, "c": 3.891}, "sites": [["Dy", "3f", 0.4178, 0, 0], ["Ni", "1a", 0, 0, 0], ["Ni", "2d", "1/3", "2/3", 0.5], ["Al", "3g", 0.7668, 0, 0.5]], "relaxed_in": "r²SCAN", "starting_structure": "a calculated one from the Materials Project"}, "values": {"plasma_frequency_eV": 3.79, "rms_fermi_velocity_1e5_m_per_s": 3.5, "resistivity_times_mean_free_path_1e-16_ohm_m2": 13.0, "lowest_plasma_frequency_eV": 2.85, "highest_plasma_frequency_eV": 5.18, "resistivity_times_mean_free_path_along_best_axis_1e-16_ohm_m2": 7.32, "resistivity_times_mean_free_path_along_worst_axis_1e-16_ohm_m2": 21.1}, "ground_state": {"method": "r²SCAN", "program": "our DFT code", "energy_above_hull_meV_per_atom": 7, "magnetic_order_without_4f_moments": "none"}, "notes_on_the_results": {"notes": ["The plasma frequency is 2.85 eV in the ab plane and 5.18 along c, with a root mean square of 3.79. On their own k-mesh, these sums have 0.80 states per eV and atom at the Fermi level.", "The resistivity times λ is 21.1 × 10⁻¹⁶ Ω m² in the ab plane and 7.32 along c, with a harmonic mean of 13.0.", "The remaining notes are on the crystal's structure and ground state.", "The crystal lies 7 meV per atom above another structure of this formula, one built by analogy with a form of DyNiGa, in space group Pnma."]}, "run_times": {"this_property": ["Our DFT code, r²SCAN single point with band energies, 2 runs (9 atoms, 360 k-points): 23 s (bands at 56 k-points) and 30 s (bands at 126 k-points) on 4 vCPUs (AMD EPYC).", "Our DFT code, r²SCAN single point with band energies, 3 runs (9 atoms, 360 k-points): from 13 s (bands at 312 k-points) to 18 s (bands at 320 k-points) on 16 vCPUs (AMD EPYC), summing to 46 s.", "BoltzTraP2, band interpolation and Boltzmann transport, 3 runs (9 atoms, 6 bands): from 4 s (56 irreducible k-points) to 5 s (312 irreducible k-points) on 4 vCPUs (AMD EPYC), summing to 14 s.", "Together these used 17 vCPU-minutes."]}}